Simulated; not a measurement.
{"formula": "Sn3W(PO4)6", "space_group": "R3", "property": "lattice thermal conductivity", "of": {"temperature_K": 300}, "method": {"name": "the phonons' Boltzmann equation with three-phonon, four-phonon and isotope scattering, and wave-like tunnelling between branches, on forces from r²SCAN", "program": "The DFT code, and phono3py 4.13, with our own scripts for the force constants, the four-phonon rates and the isotopes' scattering", "known_error": "In our test of r²SCAN near 300 K on 44 crystals that are bonded in three dimensions, it lay typically 13% above single crystals' measured values and 50% above polycrystals', and one in ten was off by a factor of 2. Our first tests had four-phonon rates from the quartic constants alone. With this record's method, on r²SCAN's or r²SCAN+rVV10's forces from the DFT code, 68 crystals' conductivities near 300 K lay a median of 12% above their measured values, and missed them by a factor of 1.3 on average. Most of those have no molecular ion."}, "notes": ["The crystal is taken as perfectly ordered, and any mixing of its elements on one kind of site, as in a solid solution, would usually lower the conductivity, and greatly if their masses differ widely.", "The conductivity is a mean over directions, for the perfect lattice as it is at 0 K, whether or not that survives to this temperature.", "The force constants were fitted to the forces in 92 randomly displaced supercells, with Born charges found by perturbation theory with r²SCAN.", "The strongest bonds set the cubic forces' share, which says little of a loosely held atom.", "The carriers' medians are weighted by the heat that each mode carries, and that of the free path needn't be the product of the other two. These medians follow whichever modes still carry the heat, so more scattering can raise them.", "Branches are counted from the lowest at each wavevector.", "The phonons' mesh has 225 wavevectors, and a listed mode's share of the heat is that of all its equivalent wavevectors together. The modes nearest Γ also stand for the longer waves that the mesh misses, so their shares, and those of the lowest frequencies, depend on the mesh. The four-phonon rates are sampled at random, so the lifetime and share of a mode that is scattered mostly that way can be far off.", "Tunnelling between branches is in the conductivity, and is left out of the shares of the heat and of the medians.", "An element's sites are numbered in the order in which the structure lists them.", "Wavevectors q are in the reciprocal axes of the conventional cell.", "The values leave out spin–orbit coupling.", "The remaining notes are on the crystal's structure and ground state.", "In a wide-gap oxide of Ti, V, Nb, Ta, Mo or W, the gap in r²SCAN is typically 0 to 15% below the measured edge of absorption, by our tests.", "With spin–orbit coupling a gap in r²SCAN is usually too narrow, so it needn't be nearer the real one than the gap without."], "structure": {"cell": {"a": 8.501, "c": 22.473}, "sites": [["Sn", "3a", 0, 0, 0], ["Sn", "3a", 0, 0, 0.2136], ["Sn", "3a", 0, 0, 0.5054], ["W", "3a", 0, 0, 0.7152], ["P", "9b", 0.0466, 0.3797, 0.2737], ["P", "9b", 0.0533, 0.6702, 0.7756], ["O", "9b", 0.0072, 0.8092, 0.0507], ["O", "9b", 0.026, 0.2052, 0.9491], ["O", "9b", 0.0723, 0.2211, 0.5568], ["O", "9b", 0.0873, 0.2262, 0.2645], ["O", "9b", 0.1528, 0.4825, 0.3319], ["O", "9b", 0.1555, 0.6709, 0.4309], ["O", "9b", 0.1772, 0.7284, 0.1207], ["O", "9b", 0.1879, 0.7442, 0.8269]], "relaxed_in": "r²SCAN", "starting_structure": "a calculated one from the Alexandria database"}, "values": {"conductivity_W_per_m_K": 1.3, "conductivity_by_axis_W_per_m_K": {"a": 1.4, "b": 1.4, "c": 1.2}, "isotopically_pure_conductivity_W_per_m_K": 1.3, "conductivity_in_100_nm_grains_W_per_m_K": 1.2, "conductivity_by_axis_within_one_100_nm_grain_W_per_m_K": {"a": 1.2, "b": 1.2, "c": 1.1}, "frequency_below_which_heat_is_carried_in_100_nm_grains_cm-1": {"50%": 68, "90%": 231}, "percent_of_heat_by_the_lowest_three_branches_in_100_nm_grains": 50, "lattice_thermal_diffusivity_mm2_per_s": 0.68, "isochoric_heat_capacity_MJ_per_m3_K": 1.93, "heat_carriers": {"median_free_path_nm": null, "median_speed_km_per_s": 2.4, "median_lifetime_ps": null, "percent_of_heat_capacity_that_carries_half_the_heat": null}, "frequency_below_which_heat_is_carried_cm-1": {"50%": 53, "90%": 214}, "percent_of_heat_by_frequency_cm-1": {"0 to 50": 45, "50 to 100": 23, "100 to 150": 15, "150 to 200": 5, "200 to 250": 3, "250 to 300": 1, "300 to 350": 2, "over 350": 4}, "percent_of_heat_by_branch": {"1": 13, "2": 29, "3": 15, "4": 3, "5": 3, "6": 3, "7 to 102": 35}, "modes_that_carry_the_most_heat": [{"branch": 2, "at": "q = (1/5, 0, 0)", "equivalent_wavevectors": 6, "frequency_cm-1": 32, "speed_km_per_s": 3.5, "lifetime_ps": null, "percent_of_heat": null}, {"branch": 3, "at": "q = (1/5, 0, 0)", "equivalent_wavevectors": 6, "frequency_cm-1": 48, "speed_km_per_s": 4.8, "lifetime_ps": null, "percent_of_heat": null}, {"branch": 2, "at": "q = (0, 1/5, 1/3)", "equivalent_wavevectors": 6, "frequency_cm-1": 33, "speed_km_per_s": 2.9, "lifetime_ps": null, "percent_of_heat": null}, {"branch": 2, "at": "q = (1/5, 0, 1/3)", "equivalent_wavevectors": 6, "frequency_cm-1": 37, "speed_km_per_s": 3.3, "lifetime_ps": null, "percent_of_heat": null}, {"branch": 3, "at": "q = (0, 0, 1/3)", "equivalent_wavevectors": 2, "frequency_cm-1": 22, "speed_km_per_s": 4.3, "lifetime_ps": null, "percent_of_heat": null}, {"branch": 1, "at": "q = (0, 1/5, 1/3)", "equivalent_wavevectors": 6, "frequency_cm-1": 28, "speed_km_per_s": 2.7, "lifetime_ps": null, "percent_of_heat": null}, {"branch": 1, "at": "q = (1/5, 0, 1/3)", "equivalent_wavevectors": 6, "frequency_cm-1": 31, "speed_km_per_s": 2.9, "lifetime_ps": null, "percent_of_heat": null}, {"branch": 3, "at": "q = (1/5, 0, 1/3)", "equivalent_wavevectors": 6, "frequency_cm-1": 51, "speed_km_per_s": 3.7, "lifetime_ps": null, "percent_of_heat": null}], "heat_capacity_weighted_anharmonic_linewidth_percent_of_frequency": 2.6, "cubic_forces_at_classical_thermal_displacements_percent_of_harmonic": 13, "four_phonon_percent_of_heat_carrying_phonons_scattering": 15, "tunnelling_percent_of_conductivity": 37}, "ground_state": {"method": "r²SCAN", "program": "dft", "energy_above_hull_meV_per_atom": 5, "magnetic_order": "none"}, "notes_on_the_results": {"notes": ["The isotopes' scattering is by Tamura's formula, with each atom's density of modes from our own sum over 9,803 wavevectors, in place of phono3py's widths.", "The four-phonon rates are our own sum of the golden rule. Beside the quartic constants, their amplitude has the cubic ones in second order, which cancel much of the quartic term where stiff bonds swing.", "Resonances, which the three-phonon rates already count, are subtracted from the four-phonon ones, and a rate that then falls below zero is set to zero.", "The mean conductivity may not be converged, since in the relaxation-time approximation it changes by 12% between a coarser mesh of phonons and this one.", "The conductivity along c may not be converged, since the mesh of phonons has no more wavevectors along c than the coarser one that checks it.", "In a piezoelectric crystal single modes' lifetimes are sensitive to the dynamical quadrupoles, which are left out. So the listed modes have no lifetimes or shares of the heat, and only the speed is given for the carriers.", "The conductivity would be 13% higher without four-phonon scattering, and unchanged in the relaxation-time approximation.", "Our own correction for the longest sound waves, which phono3py's mesh samples poorly, gives 10% of the conductivity.", "The grains' walls are taken to scatter every phonon. The conductivity in grains includes 0.49 W/(m K) of tunnelling, which was calculated again with the walls' scattering added to the modes' widths. The values by axis within one grain include tunnelling.", "Tunnelling isn't calculated again for the mean values without four-phonon scattering and with one isotope of each element, but is held at 0.49 W/(m K).", "By the fitted force constants, the lowest optical mode at Γ is 63 cm⁻¹, with 85% of its kinetic energy on O (23% on O8 and 17% on O1); and the lowest mode of the waves that double the cell, at q = (1/2, 0, 1/2), is 47 cm⁻¹, with 59% of its kinetic energy on O (15% on O1), 22% on Sn (12% on Sn3) and 13% on P. A mode can be low because its atoms are heavy, so these shares needn't show which atom is held most loosely.", "A separate calculation of its harmonic spectrum, by frozen waves, found no imaginary mode at its own wavevectors."]}, "run_times": {"this_property": ["Drawing of randomly displaced supercells: 5 s on 4 vCPUs (AMD EPYC).", "r²SCAN single point, 96 runs: from 5 s (102 atoms, 2 k-points) to 59 s (170 atoms, 4 k-points) on 16 vCPUs, summing to 29 min.", "r²SCAN DFPT permittivity and Born charges with their ground state (34 atoms, 25 k-points, further k-points of its own for the field's response): 14 s on 16 vCPUs (AMD EPYC).", "phono3py and our own script, phonon Boltzmann transport with three-phonon scattering and randomly sampled four-phonon processes, after a fit of force constants to given forces (34 atoms, 225 three-phonon q-points): 41 min on 16 vCPUs (AMD EPYC).", "Together these used 19 vCPU-hours."]}}